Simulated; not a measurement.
{"formula": "CuFeO2", "space_group": "R-3m", "property": "the electronic and static permittivities, Born charges and optical vibrations at Γ", "method": {"name": "the dielectric response, starting from the crystal as relaxed in r²SCAN+D4", "program": "our DFT code", "run_in": "r²SCAN+D4, with HSE06's ε∞", "as_run": ["Our DFT code calculated the vibrations at Γ and the Born charges in r²SCAN+D4, from the forces and the Berry phases with atoms moved, for the relaxed crystal, in its magnetic order and averaged over that order's domains. Perturbation theory here doesn't take that functional with spin, so the electronic permittivity is HSE06's, on the same structure. In our tests HSE06's electronic permittivity was 5% below the measured one in MnO, and 7 to 25% below PBEsol+U's in four oxides."], "by_quantity": ["birefringence: HSE06, on the structure from r²SCAN+D4, of the electrons alone, at long wavelengths; in size", "electronic permittivity: HSE06, on the structure from r²SCAN+D4", "refractive index: HSE06, on the structure from r²SCAN+D4, of the electrons alone, at long wavelengths"], "in_general": "Perturbation theory gives the electronic permittivity and, except in most magnets, the Born charges. Where it can't take the ground state's functional, another stands in. Harmonic vibrations give the ions' part. Against measurements, r²SCAN's electronic permittivity was typically 5% off (HSE06's 2%), at worst 31% high or 66% low, and the top frequency 3%. Across 120 crystals, r²SCAN's static permittivity was typically 4% off below 20, and 21% above. Our DFT code gives the electrons' response and force constants. A repeat uses VASP. Our own scripts take slopes where runs give only forces or Berry phases, impose symmetry and sum rules, find the modes, and apply Gonze and Lee's formulas."}, "notes": ["Our DFT code calculated the vibrations at Γ and the Born charges in r²SCAN+D4, from the forces and the Berry phases with atoms moved, for the relaxed crystal, in its magnetic order and averaged over that order's domains. Perturbation theory here doesn't take that functional with spin, so the electronic permittivity is HSE06's, on the same structure. In our tests HSE06's electronic permittivity was 5% below the measured one in MnO, and 7 to 25% below PBEsol+U's in four oxides."], "structure": {"cell": {"a": 3.018, "c": 17.065}, "sites": [["Cu", "3a", 0, 0, 0], ["Fe", "3b", 0, 0, 0.5], ["O", "6c", 0, 0, 0.1065]], "relaxed_in": "r²SCAN+D4", "starting_structure": "a measured one from the Crystallography Open Database"}, "values": {"electronic_permittivity": "6.24 (in HSE06, on the structure from r²SCAN+D4)", "static_permittivity": 19.1, "refractive_index": "2.498 (in HSE06, on the structure from r²SCAN+D4)", "birefringence": "0.219 (in HSE06, on the structure from r²SCAN+D4)", "lowest_optical_vibration_at_Γ_in_cm⁻¹": "123 (in r²SCAN+D4)", "highest_vibration_at_Γ_without_the_longitudinal_shift_in_cm⁻¹": "682 (in r²SCAN+D4)", "highest_vibration_at_Γ_with_the_longitudinal_shift_in_cm⁻¹": 713}, "notes_on_the_results": {"notes": ["Electronic permittivity ε∞, with the ions held: 6.60 in the plane of a and b and 5.52 along c, with a mean of 6.24. Well below the gap and above the vibrations, the mean gives a refractive index of 2.498, and the birefringence is 0.219, with the lower index for a field along c.", "Born charges in e, as means over directions: Cu +0.67 (principal values +0.55, +0.55 and +0.90), Fe +4.36 (principal values +3.18, +4.95 and +4.95), O −2.51 (principal values −2.75, −2.75 and −2.04).", "Static permittivity, with the ions free and the cell held: 24.3 in the plane of a and b and 8.71 along c, with a mean of 19.1. Of the 12.9 that the ions add to the mean, 10.4 comes from the vibration at 309 cm⁻¹ (kinetic energy 75% O and 22% Fe) and 1.44 from that at 123 cm⁻¹ (55% Cu and 41% Fe). The polar vibrations' mean frequency, weighted by what each adds and taken over inverse squares, is 248 cm⁻¹.", "Optical vibrations at Γ, without the longitudinal shift, in cm⁻¹: 123* (×2), 309* (×2), 324*, 335 (×2), 623*, 682. Those marked * are infrared-active. The lowest one's kinetic energy is 55% Cu and 41% Fe, and the highest one's 100% O. With the field that a long polar wave brings, the highest frequency in any direction is 713 cm⁻¹, and that vibration's kinetic energy is 79% O and 14% Cu.", "For comparison, the crystal was relaxed again and calculated wholly in PBEsol, with a U of 3.5 eV on Fe, without dispersion forces. Its volume there is 1.2% larger. That gives a mean electronic permittivity of 10.25 and a static one of 19.8, with the lowest vibration at 126 cm⁻¹."]}, "run_times": {"this_calculation": ["Our DFT code, r²SCAN+D4 finite-difference Γ-point phonons with their ground state (16 atoms, 216 k-points, spin-polarised): 25 min on 16 vCPUs (Intel Xeon).", "Our DFT code, r²SCAN+D4 single point with Berry-phase polarisation, 13 runs (16 atoms, 252 k-points, spin-polarised): 89 s to 5.2 min each on 16 vCPUs, summing to 42 min.", "Our DFT code, HSE06 single point (16 atoms, 48 k-points, spin-polarised): 39 s on 16 vCPUs (AMD EPYC).", "Our DFT code, HSE06 DFPT permittivity and Born charges with their ground state (16 atoms, 48 k-points, spin-polarised): 27 min on 32 vCPUs (Intel Xeon).", "Our DFT code, PBEsol+U single point (16 atoms, 60 k-points, spin-polarised): 30 s on 4 vCPUs (Intel Xeon).", "Our DFT code, PBEsol+U single point, 2 runs (16 atoms, spin-polarised): 9 s (216 k-points) and 12 s (240 k-points) on 16 vCPUs (AMD EPYC).", "Our DFT code, PBEsol+U relaxation (16 atoms, 120 k-points, spin-polarised, 6 steps): 13 s on 16 vCPUs (AMD EPYC).", "Our DFT code, PBEsol+U single point with band energies, 3 runs (16 atoms, 216 k-points, spin-polarised): from 8 s (bands at 15 k-points) to 29 s (bands at 69 k-points) on 16 vCPUs (AMD EPYC), summing to 53 s.", "Our DFT code, PBEsol+U DFPT Γ-point phonons, permittivity and Born charges with their ground state (16 atoms, 135 k-points, 800-point k-mesh for the field's response in a reduced basis, spin-polarised): 11 min on 32 vCPUs (AMD EPYC).", "Together these used 39 vCPU-hours."]}}